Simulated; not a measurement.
{"formula": "Pr2NCl3", "space_group": "Ibam", "property": "electronic permittivity and Born charges", "method": {"name": "HSE06 perturbation theory, with the ions held, on the structure from r²SCAN", "program": "our DFT code", "known_error": "In our tests of HSE06 on 19 crystals without moments, the electronic permittivity was typically 2% from the measured one, and at worst 35% too low, but no tested crystal had 4f in the core."}, "notes": ["The indices and the reflectance, at normal incidence, hold well below the gap and above the vibrations, and the polarisability is by Clausius and Mossotti's relation. A single permittivity is a mean over directions, and the single index and the reflectance follow from the mean electronic permittivity. The principal indices are listed lowest first, and the birefringence is their spread.", "Tensors have x along a and y in the plane of a and b, and a Born tensor is that of the atom at its site's listed position, with a row for each direction of the field. An element's sites are numbered in the structure's order.", "The remaining notes are on the crystal's structure and ground state.", "Pr is calculated as trivalent, with its 4f electrons held in the core, so their moment and levels are left out. Its PAW file is pslibrary's, regenerated with an added f projector that was set by agreement with VASP.", "The gap in r²SCAN is usually too narrow, but the 4f levels that are left out, above all Pr's and Tb's, can really lie inside a wide gap, and make the real one narrower still."], "caution": "Some of these results are doubtful; see the notes after them.", "structure": {"cell": {"a": 6.882, "b": 13.656, "c": 6.196}, "sites": [["Pr", "8j", 0.1769, 0.0933, 0], ["N", "4a", 0, 0, 0.25], ["Cl", "4b", 0.5, 0, 0.25], ["Cl", "8j", 0.1805, 0.7987, 0]], "relaxed_in": "r²SCAN", "starting_structure": "a calculated one from the Materials Project"}, "values": {"electronic_permittivity": 3.96, "refractive_index": 1.99, "principal_refractive_indices": [1.948, 1.961, 2.056], "birefringence": 0.107, "reflectance_below_the_gap": 0.109, "electronic_polarisability_Å3_per_formula_unit": 17.3, "electronic_permittivity_tensor": [[3.85, 0, 0], [0, 3.8, 0], [0, 0, 4.23]], "born_charges_e": [{"site": "Pr", "mean": 3.79, "tensor": [[3.7, 0.44, 0], [0.45, 3.58, 0], [0, 0, 4.08]]}, {"site": "N", "mean": -3.38, "tensor": [[-2.77, 0, 0], [0, -2.9, 0], [0, 0, -4.46]]}, {"site": "Cl1", "mean": -1.33, "tensor": [[-2.04, 0, 0], [0, -0.74, 0], [0, 0, -1.22]]}, {"site": "Cl2", "mean": -1.43, "tensor": [[-1.29, 0.67, 0], [0.58, -1.76, 0], [0, 0, -1.23]]}]}, "ground_state": {"method": "r²SCAN", "program": "our DFT code", "energy_above_hull_meV_per_atom": 0, "magnetic_order_without_4f_moments": "none"}, "notes_on_the_results": {"notes": ["The structure's stability wasn't tested in HSE06. In r²SCAN a vibration at Γ is imaginary, at 34i cm⁻¹."]}, "run_times": {"this_property": ["Our DFT code, HSE06 single point (12 atoms, 16 k-points): 28 s on 16 vCPUs (AMD EPYC).", "Our DFT code, HSE06 DFPT permittivity and Born charges with their ground state (12 atoms, 16 k-points): 10 min on 16 vCPUs (Intel Xeon).", "Together these used 2.8 vCPU-hours."]}}